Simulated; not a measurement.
{"material": "amorphous AlSmO₃ on InGaAs₂", "family": "amorphous insulators on silicon, germanium and other cubic channels", "design": {"channel": "InGaAs2", "host": "Sm", "guest": "Al", "share": 0.5, "nitrogen": 0}, "what": "one periodic stack of amorphous AlSmO₃ and InGaAs₂(001), with two interfaces", "formula": "Al30Ga24In24Sm30As40O102", "method": "A stack is periodic, with two abrupt interfaces on InGaAs₂(001), and has no native oxide, interlayer, hydrogen or fixed charge. Both of the channel's faces end in Ga and In. The insulator has just enough extra anions to take the electrons of the faces' cut bonds. The channel is an unstrained, ordered cell of eight atoms, and not a random alloy. The insulator was melted and quenched between the faces by the learned potential PET-MAD, with every mass set to 25 u, under restraints that keep the channel whole, its back bonds free of anions, the anions apart and the film unpolarised. Then r²SCAN relaxed it for up to about eight steps at one k-point, with the channel's inner planes held, and lined up the two sides by the potentials at their atoms. The insulator's edges are medians over 6 cells of the glass alone, which PET-MAD quenched and r²SCAN relaxed. They are from PBE0 with 1/ε∞ of exact exchange, in one snapshot of PET-MAD's zero-point and 300 K vibrations. The channel's edges are HSE06's at r²SCAN's lattice, with the valence edge raised as spin–orbit coupling raises r²SCAN's. The code is our DFT code, but for the channel's lattice and spin–orbit shift and the glass's ε∞, which are VASP's.", "check_against_measurements": {"summary": "This method failed its check, against internal photoemission from one group on 12 channels and photoemission from seven groups on silicon. Between channels, a change in the insulator's conduction edge over the channel's valence edge was 0.68 eV off (root mean square), where 0.5 was allowed and predicting no change gives 0.70. A change of insulator was 0.69 eV off for electrons, against 0.64, and 0.87 for holes, against 0.92. Without silica, both were about twice as far off as predicting no change. Against internal photoemission, the conduction edges of insulators other than silica lay 0.5 eV too low on silicon, on average, and 0.5 eV too high on germanium. Barriers for holes were 0.7 eV too high on average, and Al₂O₃'s and HfO₂'s on silicon 0.9 to 2.3 eV too high. Nine of the alloy channels weren't compared, SiGe among them. The channel's gap, which the barrier for electrons subtracts, is unchecked, as are the density, the permittivity and the bonds.", "properties": {}}, "known_limit": "Where our DFT code holds a lanthanide's 4f shell in the core, it uses pslibrary's PAW files with an added f projector. That projector was set by agreement with VASP, so a repeat in VASP isn't wholly independent.", "caveats": ["The potential feels no long-range field, and it sets where the ions near the interface end up, and so the interface's dipole. Melting eight pairs again in r²SCAN moved their mean barriers by up to 0.7 eV, and the standard errors leave that out.", "A stack has a gap if r²SCAN gives it over 0.3 eV at its one k-point. The others are averaged in, and the mean is unsound if they are the majority.", "The learned potential treated Sm as Y. DFT has Sm with its 4f shell in the core, so the edges leave out any 4f levels.", "By our own rule, a cell is partly crystallised if its cations' strongest Bragg peak is over half a perfect crystal's. Glassy ones have 0.15 to 0.4 of it, and some lie between.", "The hybrid's gaps of these glasses can miss those of real films by about 2 eV either way. Silica's is 9.9 eV against a measured 8.9 (Afanas'ev and Stesmans, 2000)."], "against_photoemission": "This very pair wasn't compared. In the check's Al₂O₃ on InGaAs₂, the insulator's conduction edge over the channel's valence edge is 0.27 eV below one group's measured value, and the barrier for holes is 1.33 eV above what follows from that group's gap of the insulator. This design may miss by another amount.", "this_stack": {"electron_barrier_ev": 2.19, "hole_barrier_ev": 3.517, "r2scan_gap_at_one_k_point_ev": 1.379}, "mean_of_all_stacks": {"electron_barrier_ev": 2.776, "hole_barrier_ev": 2.931, "percent_with_a_gap": 100.0}, "partly_crystallised": false, "strongest_bragg_peak_of_the_cations": 0.227, "mean_atom_of_the_channel_faces": {"bonds_to_insulator_anions": 2.125, "bonds_to_insulator_cations": 0.188, "bonds_along_the_face": 0.0, "share_with_under_four_bonds": 0.0}, "largest_force_left_ev_angstrom": 0.391, "quench_ps": 13.8, "structure_from_learned_potential": {"lattice_angstrom": [[11.782, 0.0, 0.0], [0.0, 11.782, 0.0], [0.0, 0.0, 33.247]], "sites_fractional": [["Ga", 0.0306, 0.0522, 0.4487], ["In", 0.2679, 0.249, 0.4427], ["Ga", 0.981, 0.4798, 0.4327], ["In", 0.275, 0.7774, 0.4534], ["Ga", 0.5053, 0.9809, 0.4462], ["In", 0.7585, 0.2623, 0.4367], ["Ga", 0.4751, 0.5102, 0.4371], ["In", 0.7546, 0.725, 0.4498], ["As", 0.1237, 0.3669, 0.3976], ["As", 0.398, 0.1174, 0.3998], ["As", 0.1132, 0.8804, 0.4093], ["As", 0.3744, 0.6459, 0.3966], ["As", 0.6073, 0.381, 0.3985], ["As", 0.8914, 0.1265, 0.3976], ["As", 0.6213, 0.8573, 0.4032], ["As", 0.8796, 0.6236, 0.3944], ["Ga", 0.0031, 0.2513, 0.3531], ["In", 0.2483, 0.9975, 0.3579], ["Ga", 0.0032, 0.7537, 0.3563], ["In", 0.2502, 0.5026, 0.3546], ["Ga", 0.4998, 0.2479, 0.3543], ["In", 0.7497, 0.9943, 0.3566], ["Ga", 0.503, 0.7507, 0.3536], ["In", 0.7455, 0.4976, 0.3526], ["As", 0.1151, 0.125, 0.3101], ["As", 0.385, 0.375, 0.3101], ["As", 0.1151, 0.625, 0.3101], ["As", 0.385, 0.875, 0.3101], ["As", 0.6151, 0.125, 0.3101], ["As", 0.885, 0.375, 0.3101], ["As", 0.6151, 0.625, 0.3101], ["As", 0.885, 0.875, 0.3101], ["Ga", 0.0, 0.0, 0.2658], ["In", 0.25, 0.25, 0.2658], ["Ga", 0.0, 0.5, 0.2658], ["In", 0.25, 0.75, 0.2658], ["Ga", 0.5, 0.0, 0.2658], ["In", 0.75, 0.25, 0.2658], ["Ga", 0.5, 0.5, 0.2658], ["In", 0.75, 0.75, 0.2658], ["As", 0.1151, 0.375, 0.2215], ["As", 0.385, 0.125, 0.2215], ["As", 0.1151, 0.875, 0.2215], ["As", 0.385, 0.625, 0.2215], ["As", 0.6151, 0.375, 0.2215], ["As", 0.885, 0.125, 0.2215], ["As", 0.6151, 0.875, 0.2215], ["As", 0.885, 0.625, 0.2215], ["Ga", 0.0, 0.25, 0.1772], ["In", 0.25, 0.0, 0.1772], ["Ga", 0.0, 0.75, 0.1772], ["In", 0.25, 0.5, 0.1772], ["Ga", 0.5, 0.25, 0.1772], ["In", 0.75, 0.0, 0.1772], ["Ga", 0.5, 0.75, 0.1772], ["In", 0.75, 0.5, 0.1772], ["As", 0.1151, 0.125, 0.1329], ["As", 0.385, 0.375, 0.1329], ["As", 0.1151, 0.625, 0.1329], ["As", 0.385, 0.875, 0.1329], ["As", 0.6151, 0.125, 0.1329], ["As", 0.885, 0.375, 0.1329], ["As", 0.6151, 0.625, 0.1329], ["As", 0.885, 0.875, 0.1329], ["Ga", 0.0096, 0.9999, 0.0876], ["In", 0.2454, 0.2539, 0.087], ["Ga", 0.9987, 0.507, 0.0882], ["In", 0.243, 0.7601, 0.0864], ["Ga", 0.4906, 0.0129, 0.0887], ["In", 0.7489, 0.2507, 0.087], ["Ga", 0.4988, 0.506, 0.0888], ["In", 0.748, 0.7525, 0.0872], ["As", 0.1285, 0.403, 0.0431], ["As", 0.3685, 0.1242, 0.0394], ["As", 0.1026, 0.8731, 0.0402], ["As", 0.4012, 0.6467, 0.0439], ["As", 0.6056, 0.3779, 0.0444], ["As", 0.905, 0.1431, 0.0422], ["As", 0.6199, 0.9008, 0.047], ["As", 0.8805, 0.6248, 0.0419], ["Ga", 0.0043, 0.2948, 0.999], ["In", 0.2554, 0.9691, 0.9922], ["Ga", 0.9562, 0.7389, 0.984], ["In", 0.277, 0.5248, 0.9971], ["Ga", 0.4612, 0.2799, 0.0015], ["In", 0.7781, 0.0044, 0.0037], ["Ga", 0.5022, 0.7944, 0.0006], ["In", 0.7586, 0.48, 0.9999], ["O", 0.3991, 0.1338, 0.8515], ["O", 0.6959, 0.2553, 0.799], ["O", 0.2475, 0.5966, 0.6691], ["Sm", 0.9244, 0.277, 0.5143], ["O", 0.8834, 0.8049, 0.4865], ["O", 0.2245, 0.6093, 0.94], ["O", 0.71, 0.1414, 0.7304], ["Al", 0.9371, 0.6652, 0.5016], ["O", 0.0192, 0.9703, 0.7524], ["Sm", 0.8903, 0.452, 0.9153], ["O", 0.928, 0.1961, 0.7119], ["O", 0.6168, 0.7532, 0.6695], ["O", 0.5993, 0.275, 0.8772], ["Sm", 0.9844, 0.6022, 0.6668], ["Sm", 0.5505, 0.1325, 0.8122], ["Al", 0.1531, 0.7358, 0.9202], ["O", 0.1927, 0.0034, 0.8135], ["O", 0.9292, 0.9, 0.819], ["Al", 0.4826, 0.4244, 0.5818], ["O", 0.5329, 0.5753, 0.4842], ["O", 0.1167, 0.1531, 0.8764], ["Al", 0.7065, 0.33, 0.8455], ["Sm", 0.2846, 0.7418, 0.8173], ["Al", 0.7422, 0.4709, 0.7107], ["Sm", 0.1204, 0.3126, 0.599], ["Sm", 0.409, 0.9639, 0.7191], ["O", 0.446, 0.9684, 0.9061], ["Sm", 0.9512, 0.7898, 0.7481], ["Sm", 0.254, 0.4822, 0.8957], ["O", 0.4668, 0.2772, 0.588], ["O", 0.8938, 0.3718, 0.4582], ["O", 0.3734, 0.8396, 0.9724], ["O", 0.6713, 0.7655, 0.8142], ["O", 0.459, 0.5782, 0.7961], ["Al", 0.221, 0.6903, 0.7088], ["O", 0.6258, 0.464, 0.581], ["O", 0.72, 0.9408, 0.629], ["Sm", 0.7741, 0.3842, 0.6155], ["Sm", 0.4197, 0.1241, 0.6164], ["Sm", 0.153, 0.5256, 0.5246], ["O", 0.149, 0.1622, 0.7465], ["O", 0.8386, 0.3935, 0.5553], ["Al", 0.2463, 0.1253, 0.7852], ["Sm", 0.4415, 0.3934, 0.6856], ["O", 0.0642, 0.445, 0.8775], ["O", 0.8317, 0.8394, 0.9814], ["Sm", 0.158, 0.3123, 0.7048], ["O", 0.547, 0.3394, 0.5124], ["Sm", 0.696, 0.4537, 0.5178], ["Sm", 0.9241, 0.8742, 0.6347], ["O", 0.8656, 0.7405, 0.6856], ["Sm", 0.7655, 0.9088, 0.8429], ["O", 0.228, 0.2576, 0.8126], ["Al", 0.0686, 0.9248, 0.8027], ["O", 0.9287, 0.189, 0.7881], ["Sm", 0.1257, 0.7961, 0.576], ["O", 0.0771, 0.7132, 0.711], ["O", 0.6983, 0.9929, 0.9462], ["O", 0.3808, 0.0861, 0.7662], ["Sm", 0.7459, 0.5999, 0.805], ["O", 0.7947, 0.8117, 0.8982], ["O", 0.9542, 0.9, 0.5712], ["Sm", 0.2476, 0.0888, 0.5279], ["Sm", 0.0277, 0.282, 0.8406], ["O", 0.0462, 0.7154, 0.8828], ["Sm", 0.574, 0.0984, 0.9131], ["O", 0.607, 0.0471, 0.4792], ["Al", 0.9484, 0.19, 0.6595], ["O", 0.3158, 0.3725, 0.7316], ["Sm", 0.4421, 0.7931, 0.9099], ["Al", 0.6803, 0.9878, 0.7367], ["Al", 0.3288, 0.262, 0.8524], ["O", 0.0999, 0.179, 0.6591], ["O", 0.2312, 0.5768, 0.8378], ["O", 0.1633, 0.1151, 0.4673], ["O", 0.1115, 0.7808, 0.7964], ["O", 0.9487, 0.0827, 0.4961], ["O", 0.7096, 0.6049, 0.7342], ["O", 0.2565, 0.8092, 0.8887], ["O", 0.3947, 0.4066, 0.9719], ["O", 0.451, 0.5374, 0.8878], ["O", 0.9046, 0.0676, 0.6348], ["Al", 0.1722, 0.1982, 0.923], ["O", 0.1671, 0.4954, 0.5919], ["Al", 0.264, 0.5006, 0.6307], ["O", 0.2838, 0.6392, 0.7541], ["O", 0.6561, 0.0485, 0.8555], ["O", 0.3616, 0.4143, 0.4575], ["O", 0.8484, 0.3395, 0.8618], ["O", 0.0693, 0.4283, 0.7912], ["O", 0.1342, 0.9279, 0.6318], ["Al", 0.5438, 0.8325, 0.7991], ["O", 0.0846, 0.271, 0.9539], ["O", 0.7423, 0.0886, 0.5631], ["O", 0.5411, 0.2325, 0.9572], ["Al", 0.3964, 0.8854, 0.5336], ["O", 0.7186, 0.202, 0.6417], ["O", 0.598, 0.9699, 0.7811], ["O", 0.9478, 0.3083, 0.6269], ["O", 0.2549, 0.3592, 0.6496], ["O", 0.3333, 0.2383, 0.5044], ["O", 0.444, 0.8221, 0.8379], ["O", 0.8156, 0.5006, 0.6657], ["O", 0.042, 0.669, 0.5389], ["O", 0.8894, 0.3779, 0.9762], ["O", 0.7407, 0.2555, 0.4981], ["Sm", 0.5473, 0.4004, 0.9262], ["O", 0.3975, 0.9002, 0.4774], ["Al", 0.726, 0.7331, 0.7051], ["O", 0.0944, 0.3368, 0.5349], ["O", 0.6392, 0.3658, 0.6979], ["Sm", 0.2708, 0.4483, 0.7877], ["Al", 0.2851, 0.8791, 0.6449], ["Sm", 0.2776, 0.0043, 0.8796], ["Al", 0.1736, 0.0696, 0.6373], ["Al", 0.4945, 0.4977, 0.8389], ["O", 0.7963, 0.6056, 0.4962], ["O", 0.3997, 0.3811, 0.8322], ["Al", 0.7245, 0.8437, 0.9443], ["O", 0.8301, 0.3964, 0.7489], ["O", 0.8616, 0.6051, 0.8589], ["O", 0.0805, 0.8002, 0.9589], ["O", 0.6429, 0.4689, 0.8348], ["O", 0.4171, 0.5035, 0.6234], ["Sm", 0.8489, 0.9577, 0.5256], ["O", 0.4331, 0.0285, 0.5533], ["O", 0.4933, 0.2045, 0.6742], ["Al", 0.9012, 0.7054, 0.8968], ["O", 0.2883, 0.7628, 0.6121], ["O", 0.4675, 0.7903, 0.7555], ["Sm", 0.0395, 0.5933, 0.8324], ["Al", 0.4377, 0.6423, 0.7489], ["O", 0.7076, 0.473, 0.9388], ["O", 0.4575, 0.7522, 0.543], ["O", 0.3052, 0.8112, 0.6934], ["O", 0.2791, 0.2964, 0.9005], ["O", 0.7597, 0.8614, 0.735], ["Al", 0.5989, 0.8945, 0.6539], ["O", 0.907, 0.6318, 0.9425], ["O", 0.0414, 0.4562, 0.7092], ["Al", 0.6379, 0.2146, 0.6872], ["O", 0.0141, 0.7212, 0.6221], ["Al", 0.7653, 0.0783, 0.6149], ["O", 0.4556, 0.8951, 0.639], ["Al", 0.4245, 0.627, 0.5178], ["Al", 0.4065, 0.3672, 0.5051], ["Sm", 0.5932, 0.1621, 0.5271], ["O", 0.9236, 0.6042, 0.7749], ["Al", 0.8055, 0.2419, 0.7613], ["O", 0.3898, 0.4834, 0.5416], ["Al", 0.9679, 0.4681, 0.7546], ["O", 0.5936, 0.7716, 0.9524], ["O", 0.2852, 0.6491, 0.4977], ["Sm", 0.4358, 0.6877, 0.6481], ["O", 0.2262, 0.1404, 0.5933], ["O", 0.4687, 0.578, 0.7033], ["Al", 0.0063, 0.1189, 0.7489], ["O", 0.2444, 0.904, 0.5371], ["O", 0.3015, 0.0318, 0.6626], ["O", 0.5832, 0.982, 0.6971], ["O", 0.2362, 0.0698, 0.9398], ["O", 0.0304, 0.5681, 0.4744]]}, "structure_after_r2scan": {"lattice_angstrom": [[11.782, 0.0, 0.0], [0.0, 11.782, 0.0], [0.0, 0.0, 33.247]], "sites_fractional": [["Ga", 0.0186, 0.0406, 0.4431], ["In", 0.2673, 0.2378, 0.4386], ["Ga", 0.9757, 0.4604, 0.4317], ["In", 0.2663, 0.7773, 0.4548], ["Ga", 0.5227, 0.9531, 0.4505], ["In", 0.7514, 0.2671, 0.4316], ["Ga", 0.4655, 0.5097, 0.4378], ["In", 0.7601, 0.7114, 0.4444], ["As", 0.1233, 0.359, 0.3962], ["As", 0.4123, 0.107, 0.4025], ["As", 0.1094, 0.8732, 0.4068], ["As", 0.3673, 0.6464, 0.3975], ["As", 0.5993, 0.3866, 0.3972], ["As", 0.8824, 0.1246, 0.3953], ["As", 0.6246, 0.8444, 0.4009], ["As", 0.8859, 0.6106, 0.3917], ["Ga", 0.9998, 0.2478, 0.3518], ["In", 0.2512, 0.9968, 0.359], ["Ga", 0.0029, 0.7501, 0.355], ["In", 0.2483, 0.5007, 0.3545], ["Ga", 0.4975, 0.2451, 0.3545], ["In", 0.7446, 0.9906, 0.3551], ["Ga", 0.4971, 0.7447, 0.3527], ["In", 0.7422, 0.4948, 0.3512], ["As", 0.1151, 0.125, 0.3101], ["As", 0.385, 0.375, 0.3101], ["As", 0.1151, 0.625, 0.3101], ["As", 0.385, 0.875, 0.3101], ["As", 0.6151, 0.125, 0.3101], ["As", 0.885, 0.375, 0.3101], ["As", 0.6151, 0.625, 0.3101], ["As", 0.885, 0.875, 0.3101], ["Ga", 0.0, 0.0, 0.2658], ["In", 0.25, 0.25, 0.2658], ["Ga", 0.0, 0.5, 0.2658], ["In", 0.25, 0.75, 0.2658], ["Ga", 0.5, 0.0, 0.2658], ["In", 0.75, 0.25, 0.2658], ["Ga", 0.5, 0.5, 0.2658], ["In", 0.75, 0.75, 0.2658], ["As", 0.1151, 0.375, 0.2215], ["As", 0.385, 0.125, 0.2215], ["As", 0.1151, 0.875, 0.2215], ["As", 0.385, 0.625, 0.2215], ["As", 0.6151, 0.375, 0.2215], ["As", 0.885, 0.125, 0.2215], ["As", 0.6151, 0.875, 0.2215], ["As", 0.885, 0.625, 0.2215], ["Ga", 0.0, 0.25, 0.1772], ["In", 0.25, 0.0, 0.1772], ["Ga", 0.0, 0.75, 0.1772], ["In", 0.25, 0.5, 0.1772], ["Ga", 0.5, 0.25, 0.1772], ["In", 0.75, 0.0, 0.1772], ["Ga", 0.5, 0.75, 0.1772], ["In", 0.75, 0.5, 0.1772], ["As", 0.1151, 0.125, 0.1329], ["As", 0.385, 0.375, 0.1329], ["As", 0.1151, 0.625, 0.1329], ["As", 0.385, 0.875, 0.1329], ["As", 0.6151, 0.125, 0.1329], ["As", 0.885, 0.375, 0.1329], ["As", 0.6151, 0.625, 0.1329], ["As", 0.885, 0.875, 0.1329], ["Ga", 0.009, 0.9959, 0.0886], ["In", 0.2468, 0.2515, 0.0876], ["Ga", 1.0, 0.5024, 0.0889], ["In", 0.2428, 0.7584, 0.0875], ["Ga", 0.4902, 0.0126, 0.0895], ["In", 0.7489, 0.2496, 0.0864], ["Ga", 0.4997, 0.502, 0.0899], ["In", 0.7462, 0.7541, 0.0879], ["As", 0.1265, 0.3948, 0.0432], ["As", 0.3677, 0.1191, 0.041], ["As", 0.0987, 0.8663, 0.0427], ["As", 0.3965, 0.6379, 0.0472], ["As", 0.6025, 0.3755, 0.0453], ["As", 0.9, 0.129, 0.0431], ["As", 0.6139, 0.897, 0.0478], ["As", 0.877, 0.6188, 0.0457], ["Ga", 0.9966, 0.2807, 0.0027], ["In", 0.2515, 0.9617, 0.9966], ["Ga", 0.9459, 0.722, 0.9867], ["In", 0.2741, 0.5177, 0.9992], ["Ga", 0.4587, 0.2748, 0.0032], ["In", 0.772, 0.9926, 0.0024], ["Ga", 0.4911, 0.7839, 0.0046], ["In", 0.7533, 0.4825, 0.0011], ["O", 0.3922, 0.1165, 0.8573], ["O", 0.6828, 0.247, 0.8002], ["O", 0.2299, 0.58, 0.6653], ["Sm", 0.8916, 0.2465, 0.5164], ["O", 0.8892, 0.787, 0.4813], ["O", 0.2194, 0.5998, 0.9436], ["O", 0.6955, 0.1195, 0.7353], ["Al", 0.9323, 0.6473, 0.4983], ["O", 0.9918, 0.9489, 0.7579], ["Sm", 0.8994, 0.413, 0.9216], ["O", 0.9062, 0.1738, 0.7152], ["O", 0.6074, 0.7432, 0.6665], ["O", 0.591, 0.2532, 0.8788], ["Sm", 0.9691, 0.5727, 0.6608], ["Sm", 0.5344, 0.1181, 0.8098], ["Al", 0.1378, 0.7193, 0.9233], ["O", 0.1847, 0.9753, 0.8142], ["O", 0.9345, 0.9173, 0.837], ["Al", 0.4694, 0.4068, 0.5803], ["O", 0.5165, 0.5653, 0.4877], ["O", 0.1065, 0.1332, 0.8799], ["Al", 0.6963, 0.3114, 0.848], ["Sm", 0.2763, 0.7371, 0.8122], ["Al", 0.7209, 0.445, 0.7105], ["Sm", 0.0906, 0.2905, 0.6024], ["Sm", 0.4128, 0.9672, 0.7139], ["O", 0.4252, 0.9441, 0.9112], ["Sm", 0.9391, 0.7626, 0.7455], ["Sm", 0.2471, 0.4702, 0.8962], ["O", 0.4648, 0.2784, 0.6091], ["O", 0.8876, 0.3565, 0.4594], ["O", 0.36, 0.827, 0.9785], ["O", 0.6665, 0.7562, 0.8155], ["O", 0.454, 0.5412, 0.7928], ["Al", 0.2107, 0.6645, 0.7073], ["O", 0.6049, 0.4716, 0.5818], ["O", 0.7094, 0.9221, 0.6165], ["Sm", 0.7323, 0.3587, 0.6183], ["Sm", 0.4024, 0.0937, 0.6172], ["Sm", 0.148, 0.5036, 0.5224], ["O", 0.1267, 0.1384, 0.7515], ["O", 0.8122, 0.3726, 0.5571], ["Al", 0.2321, 0.1014, 0.7873], ["Sm", 0.43, 0.3665, 0.6788], ["O", 0.0614, 0.4237, 0.8764], ["O", 0.8193, 0.8209, 0.986], ["Sm", 0.1436, 0.2934, 0.7084], ["O", 0.515, 0.3252, 0.5313], ["Sm", 0.6771, 0.4513, 0.5184], ["Sm", 0.9018, 0.852, 0.6328], ["O", 0.8488, 0.7116, 0.6831], ["Sm", 0.7623, 0.8933, 0.8531], ["O", 0.2236, 0.2329, 0.8155], ["Al", 0.051, 0.9076, 0.8068], ["O", 0.9063, 0.168, 0.7903], ["Sm", 0.1101, 0.7882, 0.5708], ["O", 0.0673, 0.6927, 0.7067], ["O", 0.6921, 0.9684, 0.9448], ["O", 0.3655, 0.0707, 0.7674], ["Sm", 0.7268, 0.5806, 0.8057], ["O", 0.7784, 0.7732, 0.905], ["O", 0.9398, 0.8882, 0.5676], ["Sm", 0.1873, 0.0993, 0.5245], ["Sm", 0.0153, 0.2572, 0.8401], ["O", 0.0302, 0.6865, 0.8882], ["Sm", 0.5532, 0.0801, 0.9137], ["O", 0.6328, 0.9972, 0.4867], ["Al", 0.926, 0.1723, 0.6632], ["O", 0.3112, 0.3476, 0.7309], ["Sm", 0.4256, 0.7602, 0.9113], ["Al", 0.6764, 0.9632, 0.7373], ["Al", 0.3175, 0.2417, 0.8574], ["O", 0.0773, 0.1619, 0.6619], ["O", 0.2258, 0.5686, 0.8366], ["O", 0.1534, 0.1064, 0.4571], ["O", 0.0832, 0.7612, 0.7984], ["O", 0.9527, 0.0576, 0.4946], ["O", 0.688, 0.5814, 0.7328], ["O", 0.2382, 0.7902, 0.8911], ["O", 0.3885, 0.3989, 0.974], ["O", 0.4425, 0.544, 0.8878], ["O", 0.8878, 0.0517, 0.6366], ["Al", 0.1534, 0.1892, 0.926], ["O", 0.1416, 0.4741, 0.5912], ["Al", 0.2459, 0.4807, 0.6282], ["O", 0.2736, 0.6143, 0.7524], ["O", 0.6336, 0.0246, 0.8541], ["O", 0.3648, 0.3993, 0.4568], ["O", 0.8371, 0.3151, 0.8654], ["O", 0.0573, 0.4028, 0.7884], ["O", 0.0961, 0.9125, 0.6378], ["Al", 0.5357, 0.8157, 0.7996], ["O", 0.0522, 0.2712, 0.9507], ["O", 0.7553, 0.1011, 0.56], ["O", 0.5365, 0.2225, 0.9597], ["Al", 0.3843, 0.884, 0.5335], ["O", 0.6872, 0.1659, 0.6413], ["O", 0.5733, 0.9491, 0.7754], ["O", 0.9163, 0.2907, 0.6316], ["O", 0.2352, 0.3421, 0.6493], ["O", 0.3098, 0.2314, 0.5042], ["O", 0.4388, 0.8042, 0.8398], ["O", 0.7894, 0.4806, 0.6656], ["O", 0.0319, 0.647, 0.537], ["O", 0.8724, 0.3591, 0.9866], ["O", 0.7022, 0.2547, 0.4913], ["Sm", 0.5454, 0.391, 0.9254], ["O", 0.4049, 0.8815, 0.4778], ["Al", 0.7096, 0.7076, 0.7031], ["O", 0.0755, 0.2752, 0.5361], ["O", 0.627, 0.3296, 0.696], ["Sm", 0.265, 0.4271, 0.7885], ["Al", 0.2342, 0.8586, 0.652], ["Sm", 0.2556, 0.9859, 0.8846], ["Al", 0.147, 0.0519, 0.6391], ["Al", 0.4814, 0.4852, 0.8407], ["O", 0.7889, 0.5953, 0.4936], ["O", 0.3835, 0.3692, 0.8413], ["Al", 0.7109, 0.8178, 0.9492], ["O", 0.8129, 0.3767, 0.7485], ["O", 0.8482, 0.5836, 0.8598], ["O", 0.0667, 0.786, 0.9617], ["O", 0.6277, 0.4505, 0.8419], ["O", 0.3936, 0.4946, 0.6183], ["Sm", 0.8279, 0.9359, 0.5189], ["O", 0.4405, 0.016, 0.5537], ["O", 0.4694, 0.1529, 0.6839], ["Al", 0.8852, 0.6698, 0.9014], ["O", 0.2674, 0.7696, 0.6129], ["O", 0.4552, 0.7592, 0.7591], ["Sm", 0.0284, 0.5775, 0.8319], ["Al", 0.4298, 0.615, 0.7468], ["O", 0.7091, 0.4577, 0.9407], ["O", 0.4315, 0.7438, 0.547], ["O", 0.2915, 0.7909, 0.6947], ["O", 0.2647, 0.2788, 0.9048], ["O", 0.7473, 0.8326, 0.7349], ["Al", 0.5997, 0.8844, 0.6491], ["O", 0.9002, 0.6032, 0.9483], ["O", 0.0229, 0.4376, 0.7085], ["Al", 0.6185, 0.1699, 0.6893], ["O", 0.0006, 0.7029, 0.6171], ["Al", 0.7572, 0.0636, 0.6116], ["O", 0.4575, 0.9052, 0.6384], ["Al", 0.4055, 0.6192, 0.5196], ["Al", 0.39, 0.3554, 0.5061], ["Sm", 0.5866, 0.1384, 0.5281], ["O", 0.9081, 0.5809, 0.7741], ["Al", 0.7888, 0.2239, 0.7619], ["O", 0.3611, 0.4735, 0.5402], ["Al", 0.9507, 0.4465, 0.7538], ["O", 0.5801, 0.749, 0.9583], ["O", 0.2703, 0.6436, 0.4969], ["Sm", 0.4218, 0.6803, 0.6428], ["O", 0.2023, 0.1179, 0.5956], ["O", 0.4554, 0.5592, 0.6993], ["Al", 0.984, 0.0965, 0.7523], ["O", 0.2334, 0.9086, 0.5315], ["O", 0.2723, 0.0071, 0.6639], ["O", 0.6041, 0.9734, 0.692], ["O", 0.2149, 0.065, 0.9467], ["O", 0.025, 0.5507, 0.4722]]}, "definitions": "The barrier for holes is the channel's valence edge less the insulator's, and that for electrons is the insulator's conduction edge less the channel's. By our own rule, the glass's valence edge passes over one filled level for every 20 anions, which in oxides usually puts it 0.2 to 0.7 eV under the highest, and with nitrogen can put it further. Its conduction edge passes over up to as many empty levels that are spread over fewer than ten atoms.", "run_times": ["r²SCAN and HSE06 on the channel's crystal in our DFT code (8 atoms): 279 s on 16 vCPUs (AMD EPYC).", "melt, quench and vibrations of the glass with PET-MAD, 6 runs (105 atoms): 2,243 to 2,611 s each on 4 vCPUs (AMD EPYC).", "r²SCAN relaxation of the glass in our DFT code, 6 runs (105 atoms): 200 to 678 s each on 16 vCPUs (AMD EPYC, Intel Xeon).", "levels of the glass in our DFT code, once with HSE06 and twice with dielectric-dependent PBE0, 6 runs (105 atoms): 163 to 250 s each on 16 vCPUs (AMD EPYC).", "melt and quench of the insulator on the channel with PET-MAD, 10 runs (250 atoms): 831 to 1,536 s each on 16 vCPUs (AMD EPYC, Intel Xeon).", "r²SCAN relaxation of the stack in our DFT code, 10 runs (250 atoms): 314 to 713 s each on 16 vCPUs (AMD EPYC, Intel Xeon)."]}